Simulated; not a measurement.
{"formula": "Zr3RuZn2", "space_group": "P-3m1", "property": "orbital make-up of the electronic states", "method": {"name": "r²SCAN, with Löwdin's projections of the states", "program": "our DFT code", "known_error": "In our tests on 61 crystals, our DFT code and VASP agreed within 0.05 eV on a centre and 1 point on a share nine times in ten, but another choice of orbitals often changes a share by 10 to 60% of itself, and typically moves a centre by 0.1 eV, or by 0.3 for an early metal's d and 0.7 for a metal's p."}, "notes": ["Our DFT code projects the states on free atoms' orbitals, made orthogonal by Löwdin's method, and our own script averages over energy, so counts and shares are approximate.", "A shell's centre is the mean energy of the middle 80% of its filled states, over all its element's atoms, and its marks are the means around their 10% and 90% points. Its count includes its share of the bonds, so a formally empty shell has one too.", "In our tests against measurement (in arXiv:1505.05245 and arXiv:2007.11150), r²SCAN put the d states of Zn and Cd 1.6 to 3.2 eV too high.", "Energies are from the Fermi level, and states are counted down to −12 eV, or −17 for Zr 4d and Zn 3d. A shell may have gaps between its marks, so its centre is a mean and needn't be a level. Weight in a distant band can pull a mark far out, and the centre too.", "Densities of states are of both spins, and are converged to about 5%, except beside narrow peaks and in dips. Those at the Fermi level are averaged over about 0.1 eV, so beside a steep edge they take in its tail.", "The rest of the states lies in shells that aren't named, such as most elements' outer s, or in no orbital, as between the atoms. Most metals' empty p shells aren't projected on, so their neighbours' counts and shares take in part of that weight."], "values": {"filled_shells": {"Zr 4d": {"electrons_per_atom": 3.3, "centre_eV": -2.17, "lower_mark_eV": -4.9, "upper_mark_eV": -0.5}, "Ru 4d": {"electrons_per_atom": 7.3, "centre_eV": -2.72, "lower_mark_eV": -3.8, "upper_mark_eV": -1.8}, "Zn 3d": {"electrons_per_atom": 9.9, "centre_eV": -7.52, "lower_mark_eV": -7.6, "upper_mark_eV": -7.4}}, "states_at_the_fermi_level_per_eV_per_atom": 0.39, "mean_states_per_eV_per_atom_in_ranges_from_the_fermi_level": {"−1.5 to 0 eV": 0.62, "−0.3 to 0 eV": 0.45, "0 to 0.3 eV": 0.4, "0 to 1.5 eV": 0.97}, "shares_at_the_fermi_level_percent": {"Zr 4d": 69, "Ru 4d": 7, "Zn 3d": 1, "the rest": 23}, "states_at_the_fermi_level_per_eV_per_atom_of_its_element": {"Zr 4d": 0.54, "Ru 4d": 0.17, "Zn 3d": 0.009}}, "structure": {"cell": {"a": 4.654, "c": 5.764}, "sites": [["Zr", "1a", 0, 0, 0], ["Zr", "2d", "1/3", "2/3", 0.3322], ["Ru", "1b", 0, 0, 0.5], ["Zn", "2d", "1/3", "2/3", 0.8252]], "relaxed_in": "r²SCAN", "starting_structure": "a calculated one from the Alexandria database"}, "ground_state": {"method": "r²SCAN", "program": "our DFT code", "energy_above_hull_meV_per_atom": 54, "magnetic_order": "none"}, "notes_on_the_results": {"notes": ["Within 1.5 eV of the Fermi level the density of states, per eV and atom and averaged over about 0.1 eV, is highest (1.72) at +1.00 eV. It stays above half of that from +0.48 to +1.33 eV. Within 1.5 eV of the Fermi level it is lowest (0.36) at +0.05 eV."]}, "run_times": {"this_property": ["Our DFT code, r²SCAN single point with density of states (6 atoms, 486 k-points, 3,072-point k-mesh for the density of states): 19 s on 16 vCPUs (Intel Xeon)."]}}